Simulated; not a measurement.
{"formula": "TaCr2Si6", "space_group": "C222", "property": "Bader charges", "method": {"name": "r²SCAN, with Bader's analysis of the density", "program": "our DFT code", "known_error": "In our tests on over 100 crystals, our DFT code's and VASP's mean charges of an element differed by 0.01 e in the median, and by about 0.3 e at most, in perchlorates, where our DFT code's match a calculation with all the electrons."}, "notes": ["A Bader charge is not an oxidation state: in a salt it's usually smaller, and in an alloy it also counts how the atoms share the space.", "Our own script averages the atoms' charges, and gives any maximum of the density on a bond between two like atoms of a non-metal or metalloid to those atoms.", "Electrons between the atoms, as in an electride, count as an atom's unless the density has a maximum there.", "The values leave out spin–orbit coupling.", "The remaining notes are on the crystal's structure and ground state.", "r²SCAN puts the magnetic metals Cr, Fe and Co too low in energy beside many of their compounds, so one that has been made can seem unstable, most of all where that element is among its competing phases.", "r²SCAN can give a metal moments that are too large, or that the real one lacks, and can choose the wrong order."], "caution": "The crystal's structure or ground state is in some doubt; see the notes after the results.", "structure": {"cell": {"a": 4.575, "b": 7.818, "c": 6.391}, "sites": [["Ta", "2a", 0, 0, 0], ["Cr", "4k", 0.25, 0.25, 0.6617], ["Si", "4g", 0, 0.3348, 0], ["Si", "8l", 0.2396, 0.4163, 0.3401]], "relaxed_in": "r²SCAN", "starting_structure": "a guess, made by putting other elements into a known structure and scaling its cell"}, "values": {"mean_charges_e": {"Ta": 0.8, "Cr": 0.53, "Si": -0.31}, "mean_basin_volumes_Å3": {"Ta": 13.2, "Cr": 10.3, "Si": 13.4}}, "ground_state": {"method": "r²SCAN", "program": "our DFT code", "energy_above_hull_meV_per_atom": 89, "magnetic_order": "antiferromagnetic", "kind_of_order_is_decided_in_this_method": false}, "notes_on_the_results": {"notes": ["The remaining notes are on the crystal's structure and ground state.", "The magnetic order is undecided, since the lowest states are too close to rank with confidence."]}, "run_times": {"this_property": ["Our DFT code, r²SCAN single point with Bader charges (18 atoms, 384 k-points, spin-polarised): 39 s on 16 vCPUs (AMD EPYC)."]}}